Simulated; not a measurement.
{"formula": "Mn6O7F5", "space_group": "Amm2", "property": "effective masses", "method": {"name": "r²SCAN+U without spin–orbit coupling or phonons, as the bare bands' conductivity masses, averaged over each edge's carriers at 300 K", "program": "The DFT code and BoltzTraP2 26.3.1"}, "notes": ["A carrier's mass is the harmonic mean over directions.", "The distance to the next band is the least at one k-point, among the states within 0.1 eV of the edge.", "A density-of-states mass is that of one band with both spins which would hold as many carriers.", "The moments are held in their order, which a real crystal may have lost at 300 K. Another order, even of nearly the same energy, can halve or double a heavy mass.", "Values are capped at 50 mₑ. A heavier mass is only rough, and the interpolation's noise can make it far too light.", "These masses can depend strongly on the U, and with the same U two codes differed by a quarter in one of our tests. Real carriers in such a crystal may hop as small polarons, which are left out.", "Coordinates of k are in the reciprocal axes of the conventional cell.", "The remaining notes are on the crystal's structure and ground state.", "In our tests on oxides, the gap in r²SCAN with a U missed measured ones by 0.5 eV on average, and was about as often too wide as too narrow.", "r²SCAN+U can choose the wrong magnetic order, or give one to a crystal that really has none."], "caution": "Some of these results are doubtful; see the notes after them.", "values": {"electron_mass_mₑ": 1.4, "electron_masses_by_direction_mₑ": {"along c": 0.67, "along b": 1.6, "along a": "over 50"}, "electron_density_of_states_mass_mₑ": 1.6, "effective_density_of_conduction_states_at_300_K_per_cm3": 5e+19, "conduction_bottom_at": "Γ", "distance_to_the_next_conduction_band_of_its_spin_eV": 0.9, "distance_to_the_conduction_bottom_of_the_other_spin_eV": 0.49, "hole_mass_mₑ": 3.4, "hole_masses_by_direction_mₑ": {"along c": 1.3, "along b": 8.7, "along a": 44}, "hole_density_of_states_mass_mₑ": 4.8, "effective_density_of_valence_states_at_300_K_per_cm3": 2.7e+20, "valence_top_at": "zone-boundary point k = (0, 0.5, 0.5)", "distance_to_the_next_valence_band_of_its_spin_eV": 0.14, "distance_to_the_valence_top_of_the_other_spin_eV": 0.2}, "structure": {"cell": {"a": 8.928, "b": 6.16, "c": 6.928}, "sites": [["Mn", "2a", 0, 0, 0], ["Mn", "2b", 0.5, 0, 0.4747], ["Mn", "4c", 0.1552, 0, 0.4679], ["Mn", "4c", 0.3319, 0, 0.9756], ["O", "2a", 0, 0, 0.2811], ["O", "4e", 0.5, 0.1974, 0.97], ["O", "8f", 0.1623, 0.196, 0.987], ["F", "2a", 0, 0, 0.7188], ["F", "4c", 0.3224, 0, 0.6567], ["F", "4c", 0.3355, 0, 0.2815]], "relaxed_in": "r²SCAN+U (U = 1.7 eV on Mn)", "starting_structure": "a calculated one from the Materials Project"}, "ground_state": {"method": "r²SCAN+U", "program": "dft", "energy_above_hull_meV_per_atom": 36, "magnetic_order": "ferrimagnetic", "kind_of_order_is_decided_in_this_method": false}, "notes_on_the_results": {"notes": ["Electrons, whose edge lies at Γ: 0.67 mₑ along c, 1.61 along b and 200 along a, with a harmonic mean of 1.41. Their density-of-states mass, that of one band with both spins which would hold as many carriers as all their valleys do, is 1.58 mₑ. At the edge's own wavevector, the next band of its spin lies 1.22 eV higher. Among the states within 0.1 eV of the edge, that vertical distance falls to about 0.90 eV. The other spin's edge lies about 0.49 eV higher.", "The gap of these bands, 0.92 eV, is well under HSE06's, 2.24, but HSE06 can overstate the gaps of such compounds, so either may be the nearer.", "The remaining notes are on the crystal's structure and ground state.", "Another structure of this formula, one from the Materials Project in space group Cm, lies 10 meV per atom below the crystal.", "The magnetic order is undecided, since the runs disagree on how the lowest states rank.", "In its magnetic order, a distortion shifts atoms by up to 0.03 Å, which is averaged out in the structure that is given."], "on_the_method": {"known_error": "We have no test on magnets or on bands as narrow as its holes', whose masses depend strongly on the functional and the U, and whose real carriers often hop as small polarons."}}, "run_times": {"this_property": ["r²SCAN+U single point with band energies, 5 runs (18 atoms, 240 k-points, spin-polarised): from 86 s (bands at 320 k-points) to 3.3 min (bands at 292 k-points) on 16 vCPUs (Intel Xeon), summing to 12 min.", "BoltzTraP2, band interpolation and Boltzmann transport (18 atoms, 9 bands, 593 irreducible k-points): 9 s on 4 vCPUs (Intel Xeon).", "Together these used 3.2 vCPU-hours."]}}